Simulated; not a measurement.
{"property": "core-level binding energies and their shifts (XPS)", "surface": "Si(100)-(2×1), with one Cl on each dimer atom", "species": "CF3COOH (trifluoroacetic acid), after a reaction on the surface. 1 of its O is bonded to 1 Si of the surface; 1 of its C is bonded to 1 Si of the surface. It has gone into one of the slab's bonds. Within the slab 1 Si–Si bond opened.", "structure_from": "r²SCAN+rVV10 in our DFT code relaxed it, after a search with a learned potential. That search was for the whole adsorbate and met this product on the way, so other products may lie lower, and the barrier to it wasn't calculated. In that functional it lies at -0.46 eV from the clean slab and the free adsorbate.", "series": ["Core levels of the products of the adsorption of the carboxylic acids, RCOOH, on Si(100)-(2×1), with one Cl on each dimer atom, changing the group R", "Core levels of the products of the adsorption of CF3COOH on Si(100), changing how the surface is ended"], "slab": "The slab was cut from the bulk crystal, with 7 atomic layers and an H-capped back. The lowest 2 layers and their H are held. Here its cell has 56 Si, 17 H, 8 Cl, 2 O, 2 C and 3 F in all, on 1.18 nm², which makes 0.85 of the added species per nm².", "definition": "A binding energy is the energy that takes one electron out of that atom's core shell, with the other electrons relaxed and the nuclei held, as in the main line of an X-ray photoelectron spectrum (XPS). It counts from the clean face's vacuum level, with the substrate's own lines held where they are on the clean face, as spectra are aligned in practice. A measured spectrum counts from the sample's Fermi level, and so lies several eV lower, so it's the distances between the lines here, the substrate's included, that compare with one. A shift is this line less the other, so that a positive one is a higher binding energy. Its initial-state part is the change in the depth of the shell's Kohn–Sham level without a hole, and its final-state part is the rest, which is negative where the hole is better screened. Satellites, multiplets and vibrations are left out.", "method": "Plane-wave PAW DFT in VASP 6.6.1, in r²SCAN, HSE06 and PBEsol, all on that one structure, with a cutoff of 450 eV, real-space projectors, Gaussian smearing of 0.05 eV, a shifted 2×2 mesh, and the Coulomb kernel cut off across the vacuum. The PAW files are Si_GW, H, Cl_GW, O, C and F. Each energy is the difference of two self-consistent total energies, with and without the hole (ΔSCF). The hole is spherical and has no spin, and the rest of the core is frozen. The runs have no spin. The electron leaves the slab. Our own classical correction turns the thin slab, with a hole in every cell, into a thick solid with one hole. It treats the hole as a charge in a layered dielectric (after Komsa and Pasquarello, Phys. Rev. Lett. 110, 095505, 2013), whose permittivity is the slab's own answer to a field in r²SCAN. With a hole the bands' fillings are held, with few or no empty bands, so VASP's warnings of too few bands and of their order are expected. The energy is minimised until a step gains under 3 meV, or for at most 16 steps (twice, if those still gain over 30), in PBEsol from the ground state's orbitals, and then in each other functional from the last one's. That aims at the state which grows out of the ground state, though where the hole pulls an empty level down, electrons can drift into it. HSE06 took one point of that mesh, plus r²SCAN's change from there to the whole mesh. Charges are Bader's, from critic2, and count the hole's own. They're only a rough guide to a shift, since a hole makes its atom's basin swell, and the border between two atoms of one element moves easily. So a species' gain of Bader electrons overstates what the hole draws from the slab, most of all where its atom is bonded to the surface. A bond here is a distance within about 0.4 Å of the sum of two covalent radii.", "scale": "The calculation gives only differences, so each functional is made to match one measured line of each element, which no shift depends on: O 1s at 539.9 eV in H2O gas (as given by Ozaki et al., 2016); C 1s at 290.84 eV in CH4 gas (as given by Wang and Chong, 2025); F 1s at 694.31 eV in HF gas (as given by Beach, 1985); Si 2p3/2 at 107.1 eV in SiH4 gas (our estimate from the 107.3 eV that Ozaki et al., 2016 give for Si 2p, which we take for the doublet's centre).", "known_errors": "Our lab check was on bare and ended faces of Si, Ge, diamond and SiC, small organic molecules on Si and Ge, and bare III–V faces. r²SCAN missed 31 measured shifts between two lines of one element in one sample by 0.12 eV on average, or 25% of their mean size (HSE06 by 0.12 eV and PBEsol by 0.14 eV), and by 0.6 at most, and had the right sign in 24 of the 25 of 0.2 eV or more. It missed 6 distances between lines of unlike elements by 0.17 eV on average, or 0.06% (HSE06 by 0.16 eV and PBEsol by 0.24 eV), and by 0.3 at most. In a change of those from one species or surface to another it missed by 0.23 eV, or 25% of the changes' mean size. That met our own marks. On the molecules by which we chose the PAW files, r²SCAN's shifts differed on average from those of all-electron PySCF, whose whole core relaxes, by 0.03 eV for O (2%; 8 molecules; 0.05 eV in the final-state part alone), 0.05 eV for C (1%; 10 molecules; 0.03 eV in the final-state part alone), 0.03 eV for F (3%; 8 molecules; 0.01 eV in the final-state part alone) and 0.18 eV for Si (7%; 6 molecules; 0.11 eV in the final-state part alone). In tests on a few insulators and semiconductors, a line moved by 0.03 eV on average and 0.16 at most with the holes twice as far apart, at the same coverage (21 holes, in PBEsol); by 0.03 eV on average and 0.10 at most with a thicker slab (9 holes, in PBEsol); by 0.01 eV on average and 0.08 at most with a finer k-mesh (15 holes, in PBEsol); by 0.03 eV on average and 0.13 at most with a cutoff of 600 eV and exact projectors (9 holes, in r²SCAN). No shift of a surface species from a free molecule was checked against measurements, and such a one also has the error of the face's vacuum level. The lines are for this coverage, and include the field of the species in the other cells. In three PBEsol tests outside metals, a quarter of the coverage moved a line by 0.14 to 0.37 eV, or 14 to 27% of the species' change to the vacuum level. A line also depends on its structure: bonds 0.02 Å shorter moved one molecule's Hf 4f by 0.22 eV.", "substrate": {"about": "Its own lines are of a hole on one atom near the clean slab's middle, which is only 6 Å under its outermost atoms, moved by their initial-state shifts to the mean of that element's atoms there.", "binding_energy_eV": {"Si 2p3/2": {"r²SCAN": 104.93, "HSE06": 105.07, "PBEsol": 105.01}}, "standard_deviation_of_those_atoms'_levels_in_r²SCAN_eV": {"Si": 0.14}, "electronic_permittivity_in_the_slab's_middle_in_r²SCAN": 11.3, "change_of_the_vacuum_level_from_the_clean_face's_in_r²SCAN_eV": -0.1}, "lines": [{"line": "O 1s", "atom": "O1", "which_is": "O in C2HF3O2, bonded to C, and to Si of the surface", "atoms_like_it_with_itself": 1, "bond_lengths_ang": {"C": [1.42], "surface Si": [1.66]}, "height_over_the_clean_face's_outermost_heavy_atom_ang": -1.1, "binding_energy_eV": {"r²SCAN": 537.62, "HSE06": 537.65, "PBEsol": 537.61}, "shifts": [{"from": "free CF3COOH's O bonded to C", "eV": {"HSE06": -1.85, "PBEsol": -1.87}, "initial-state_part_in_r²SCAN_eV": 0.9, "final-state_part_in_r²SCAN_eV": -2.74}], "in_r²SCAN": {"bader_charge_without_and_with_the_hole_e": [-1.38, -0.82], "species'_gain_of_bader_electrons_with_the_hole": 0.31, "correction_for_the_hole's_images_already_included_eV": 2.59}}, {"line": "C 1s", "atom": "C2", "which_is": "C in C2HF3O2, bonded to 2 O and C, and to Si of the surface", "atoms_like_it_with_itself": 1, "bond_lengths_ang": {"O": [1.39, 1.42], "C": [1.53], "surface Si": [1.93]}, "height_over_the_clean_face's_outermost_heavy_atom_ang": -0.5, "binding_energy_eV": {"r²SCAN": 293.08, "HSE06": 293.26, "PBEsol": 293.01}, "shifts": [{"from": "free CF3COOH's C bonded to 2 O and C", "eV": {"r²SCAN": -3.32, "HSE06": -3.39, "PBEsol": -3.23}, "initial-state_part_in_r²SCAN_eV": -0.23, "final-state_part_in_r²SCAN_eV": -3.09}], "in_r²SCAN": {"bader_charge_without_and_with_the_hole_e": [0.53, -0.2], "species'_gain_of_bader_electrons_with_the_hole": 0.37, "correction_for_the_hole's_images_already_included_eV": 2.66}}, {"line": "F 1s", "atom": "F3", "which_is": "F in C2HF3O2, bonded to C", "atoms_like_it_with_itself": 3, "bond_lengths_ang": {"C": [1.35]}, "height_over_the_clean_face's_outermost_heavy_atom_ang": 1.6, "binding_energy_eV": {"r²SCAN": 693.14, "HSE06": 693.16, "PBEsol": 693.07}, "shifts": [{"from": "free CF3COOH's F bonded to C", "eV": {"r²SCAN": -1.43, "HSE06": -1.45, "PBEsol": -1.47}, "initial-state_part_in_r²SCAN_eV": 0.28, "final-state_part_in_r²SCAN_eV": -1.71}], "in_r²SCAN": {"bader_charge_without_and_with_the_hole_e": [-0.66, 0.07], "species'_gain_of_bader_electrons_with_the_hole": 0.2, "range_of_the_like_atoms'_initial-state_shifts_from_this_one_eV": [-0.02, 0.06], "correction_for_the_hole's_images_already_included_eV": 3.04}}, {"line": "O 1s", "atom": "O4", "which_is": "O in C2HF3O2, bonded to H and C", "atoms_like_it_with_itself": 1, "bond_lengths_ang": {"H": [0.97], "C": [1.39]}, "height_over_the_clean_face's_outermost_heavy_atom_ang": -0.4, "binding_energy_eV": {"r²SCAN": 538.72, "HSE06": 538.75, "PBEsol": 538.65}, "shifts": [{"from": "free CF3COOH's O bonded to H and C", "eV": {"r²SCAN": -2.64, "HSE06": -2.63, "PBEsol": -2.67}, "initial-state_part_in_r²SCAN_eV": -0.26, "final-state_part_in_r²SCAN_eV": -2.38}], "in_r²SCAN": {"bader_charge_without_and_with_the_hole_e": [-1.22, -0.76], "species'_gain_of_bader_electrons_with_the_hole": 0.26, "correction_for_the_hole's_images_already_included_eV": 2.67}}, {"line": "C 1s", "atom": "C5", "which_is": "C in C2HF3O2, bonded to 3 F and C", "atoms_like_it_with_itself": 1, "bond_lengths_ang": {"F": [1.33, 1.33, 1.35], "C": [1.53]}, "height_over_the_clean_face's_outermost_heavy_atom_ang": 0.9, "doubt": "Its energy was slow to settle, probably as electrons drifted into a level that the hole pulls down. So every functional's value may include some or all of that transfer, and a measured line may be split, or lie higher. ", "binding_energy_eV": {"r²SCAN": 297.4, "HSE06": 297.65, "PBEsol": 297.16}, "shifts": [{"from": "free CF3COOH's C bonded to 3 F and C", "eV": {"r²SCAN": -1.73, "HSE06": -1.73, "PBEsol": -1.76}, "initial-state_part_in_r²SCAN_eV": 0.15, "final-state_part_in_r²SCAN_eV": -1.88}], "in_r²SCAN": {"bader_charge_without_and_with_the_hole_e": [1.88, 0.9], "species'_gain_of_bader_electrons_with_the_hole": 0.24, "correction_for_the_hole's_images_already_included_eV": 2.91}}, {"line": "Si 2p3/2", "atom": "Si6", "which_is": "surface Si bonded to Cl and 2 Si, and to O of the species", "atoms_like_it_with_itself": 1, "bond_lengths_ang": {"Cl": [2.05], "Si": [2.33, 2.35], "species O": [1.66]}, "height_over_the_clean_face's_outermost_heavy_atom_ang": -1.9, "binding_energy_eV": {"r²SCAN": 106.57, "HSE06": 106.72, "PBEsol": 106.48}, "shifts": [{"from": "the substrate's own line", "eV": {"r²SCAN": 1.65, "HSE06": 1.65, "PBEsol": 1.47}, "initial-state_part_in_r²SCAN_eV": 1.08, "final-state_part_in_r²SCAN_eV": 0.57}], "in_r²SCAN": {"bader_charge_without_and_with_the_hole_e": [1.45, 0.62], "correction_for_the_hole's_images_already_included_eV": 2.48}}, {"line": "Si 2p3/2", "atom": "Si7", "which_is": "surface Si bonded to Cl and 2 Si, and to C of the species", "atoms_like_it_with_itself": 1, "bond_lengths_ang": {"Cl": [2.04], "Si": [2.34, 2.36], "species C": [1.93]}, "height_over_the_clean_face's_outermost_heavy_atom_ang": -1.8, "binding_energy_eV": {"r²SCAN": 106.06, "HSE06": 106.21, "PBEsol": 106.0}, "shifts": [{"from": "the substrate's own line", "eV": {"r²SCAN": 1.13, "HSE06": 1.14, "PBEsol": 1.0}, "initial-state_part_in_r²SCAN_eV": 0.7, "final-state_part_in_r²SCAN_eV": 0.43}], "in_r²SCAN": {"bader_charge_without_and_with_the_hole_e": [1.23, 0.23], "correction_for_the_hole's_images_already_included_eV": 2.5}}], "agreement_of_the_functionals": {"shifts_whose_sign_they_agree_on": 7, "shifts_whose_sign_they_disagree_on": 0, "their_mean_span": "0.09 eV, or 4% of the shifts' mean size"}, "clean_face's_top_atoms'_binding_energies_in_r²SCAN_eV": ["Si bonded to Cl and 3 Si, 1.9 Å deep: 105.80", "Si bonded to 4 Si, 3.2 Å deep: 104.85"], "structure": {"about": "In Å, with z along the outward normal. The atoms with lines are numbered, and the rest of the species and the slab's nearest atoms follow.", "cell_ang": [[10.872, 0.0, 0.0], [0.0, 10.872, 0.0], [0.0, 0.0, 23.0]], "atoms": ["O1 0.00 0.00 0.00", "C2 0.08 -1.29 0.57", "F3 -0.23 -0.35 2.70", "O4 -1.17 -1.91 0.65", "C5 0.61 -1.13 2.00", "Si6 -1.34 0.54 -0.81", "Si7 1.17 -2.18 -0.75", "F 0.68 -2.30 2.63", "F 1.81 -0.56 2.01", "H -1.69 -1.55 1.38", "Cl 2.34 -3.47 0.31", "Cl -2.63 1.07 0.68", "Si -0.08 2.03 -2.10", "Si -0.18 -3.49 -2.13", "Si -2.73 -0.87 -2.08", "Si 2.55 -0.73 -2.00", "Cl -4.22 -2.24 1.09", "Cl 4.23 0.76 1.06", "Si -3.65 -2.68 -0.86", "Si -1.95 -4.40 -0.88", "Cl -1.35 -5.03 0.99", "Si 1.77 2.81 -0.83"]}, "run_times": ["the ground state of a slab in VASP, in PBEsol and then r²SCAN, with its answer to a field (88 atoms): 587 s on 16 vCPUs (AMD EPYC).", "the ground state of a slab in VASP, in PBEsol and then r²SCAN and then HSE06 (88 atoms): 693 s on 16 vCPUs (Intel Xeon).", "a core hole of a slab in VASP, in PBEsol and then r²SCAN, 7 runs (88 atoms): 334 to 536 s each on 16 vCPUs (AMD EPYC, Intel Xeon).", "a core hole of a slab in VASP, in PBEsol and then r²SCAN and then HSE06, 7 runs (88 atoms): 460 to 653 s each on 16 vCPUs (AMD EPYC, Intel Xeon)."]}